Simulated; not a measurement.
{"formula": "ScVO4", "space_group": "I4_1/amd", "property": "phonon-limited carrier mobility", "of": {"carriers": "electrons"}, "method": {"name": "Iterated Boltzmann equation with all phonons and electron–phonon matrix elements in PBEsol at the structure given, dipoles and quadrupoles included, on bands that our own script fitted to HSE06's, without spin–orbit coupling", "program": "ABINIT 10.8.3, and our DFT code for HSE06's bands", "known_error": "It leaves out defects and polarons, and in our tests on oxides of early transition metals, for KTaO₃'s and anatase's electrons, it gave five and eight times the measured mobilities."}, "notes": ["The conductivity mass is the harmonic mean over three axes.", "In an oxide whose conduction band is made of d states, as this one's may be, the electrons drag a distortion of the lattice along. This calculation leaves that out, and gave two such oxides five and eight times their measured mobilities.", "Values without an axis are means over directions.", "The acoustic phonons' share is that of the resistivity's mean over directions, on the coarser mesh of wavevectors.", "The remaining notes are on the crystal's structure and ground state.", "In our tests on thirteen oxides of pentavalent V, the gap in r²SCAN was from 13% narrower than the measured one to 30% wider, and more often wider."], "caution": "Some of these results are doubtful; see the notes after them.", "values": {"drift_mobility_300K_cm2_per_V_s": 30, "drift_mobility_by_axis_300K_cm2_per_V_s": {"a": 28, "c": 34}, "weighted_mobility_300K_cm2_per_V_s": 34, "diffusion_coefficient_300K_cm2_per_s": 0.78, "momentum_relaxation_time_300K_fs": 19, "acoustic_branches_share_of_resistance_to_nearest_5_percent": 0, "conductivity_mass_300K_in_electron_masses": 1.1, "conductivity_mass_by_axis_300K_in_electron_masses": {"a": 1.3, "c": 0.87}, "density_of_states_mass_of_all_valleys_300K_in_electron_masses": 1.1, "effective_density_of_states_300K_1e19_per_cm3": 2.9, "modelled_seebeck_coefficient_at_1e18_per_cm3_300K_microvolt_per_K": -450, "modelled_highest_power_factor_300K_microwatt_per_cm_K2": 3.6, "electronic_permittivity": 4.3, "static_permittivity": 18.5, "highest_phonon_energy_meV": 122}, "structure": {"origin_choice": 2, "cell": {"a": 6.78, "c": 6.118}, "sites": [["Sc", "4a", 0, 0.75, 0.125], ["V", "4b", 0, 0.25, 0.375], ["O", "16h", 0, 0.0571, 0.197]], "relaxed_in": "r²SCAN", "starting_structure": "a measured one from the Crystallography Open Database"}, "ground_state": {"method": "r²SCAN", "program": "our DFT code", "energy_above_hull_meV_per_atom": 0, "magnetic_order": "none"}, "notes_on_the_results": {"notes": ["The electrons lie in one valley at Γ.", "The permittivities are PBEsol's, with its gap widened by 1.52 eV, as much as HSE06 widens it between PBEsol's edges. 1/ε∞ − 1/ε₀, together with the polar phonons' energy, sets how strongly those of long wavelength scatter. At shorter wavelengths the scattering keeps more of PBEsol's own screening.", "The Seebeck coefficient and the power factor are from a model with these carriers alone, in which the conductivity is a power of the energy, fitted to the Boltzmann equation's solution. The power factor is the highest within the doping that the model covers, at about 3 × 10¹⁹ per cm³. The model leaves out scattering by dopants, screening by their carriers, and phonon drag. In our tests on 19 samples of seven crystals, within the doping that it covers, it gave 0.3 to 1.4 times the measured Seebeck coefficients, and typically 0.8 times. It gave 1.2 to 6 times four measured power factors. Whether a crystal with so wide a gap can be doped that far isn't calculated.", "With PBEsol's own bands (conductivity mass 1.1 mₑ) and electronic permittivity (5.0), the mobility would be about the same. With a third as many wavevectors for the carriers, the mobility changes by under 2%. That is for the mean. The coarser mesh gives 28 in the basal plane and 33 along c.", "So large a static permittivity rests on soft harmonic phonons, in a functional that didn't relax the structure, and may be far off. Seven such crystals got 0.5 to 4.7 times their measured values, and typically 1.2 times."]}, "run_times": {"this_property": ["ABINIT, PBEsol search for band valleys with its ground state (12 atoms): 15 min on 32 vCPUs (AMD EPYC).", "ABINIT, PBEsol DFPT electron–phonon coupling with its ground state and iterative Boltzmann mobilities (12 atoms, 3×3×3 q-mesh, k-meshes up to 26×26×26 near the band edge): 1.8 h on 60 vCPUs (Intel Xeon)."]}}